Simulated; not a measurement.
{"formula": "Y5PS5", "space_group": "C2/m", "property": "electric field gradients and quadrupole couplings", "method": {"name": "r²SCAN", "program": "dft", "known_error": "In our tests on 74 crystals, 83 quadrupole couplings of various elements lay typically 10% from the measured ones, and within 25% four times in five, though small ones can be far off."}, "notes": ["The gradients are for atoms at rest. Vzz is the tensor's principal value of largest size. A coupling is the size of eQVzz/h, for the isotope's tabulated quadrupole moment Q (Stone, IAEA, INDC(NDS)-0833, 2021). A site's number counts its element's sites in the structure's order."], "caution": "Some of these results are doubtful; see the notes after them.", "values": {"sites": {"Y1": {"Vzz_1e21_V_per_m2": -6.47, "asymmetry": 0.09}, "Y2": {"Vzz_1e21_V_per_m2": -2.46, "asymmetry": 0.22}, "Y3": {"Vzz_1e21_V_per_m2": 3.7, "asymmetry": 0.8}, "P": {"Vzz_1e21_V_per_m2": -0.64, "asymmetry": 0.69}, "S1": {"Vzz_1e21_V_per_m2": -2.72, "asymmetry": 0.46, "Vzz_axis": "along b", "isotope": "33S", "quadrupole_coupling_size_MHz": 4.56, "highest_NQR_line_MHz": 2.36}, "S2": {"Vzz_1e21_V_per_m2": -1.43, "asymmetry": 0.36, "Vzz_axis": "towards a neighbouring Y", "isotope": "33S", "quadrupole_coupling_size_MHz": 2.39, "highest_NQR_line_MHz": 1.22}, "S3": {"Vzz_1e21_V_per_m2": -1.6, "asymmetry": 0.24, "Vzz_axis": "towards a neighbouring Y", "isotope": "33S", "quadrupole_coupling_size_MHz": 2.68, "highest_NQR_line_MHz": 1.35}}}, "structure": {"cell": {"a": 12.453, "b": 5.532, "c": 7.852, "beta": 108.38}, "sites": [["Y", "2a", 0, 0, 0], ["Y", "4i", 0.3365, 0, 0.6657], ["Y", "4i", 0.341, 0, 0.174], ["P", "2b", 0, 0.5, 0], ["S", "2d", 0, 0.5, 0.5], ["S", "4i", 0.1706, 0, 0.3321], ["S", "4i", 0.1717, 0, 0.8404]], "relaxed_in": "r²SCAN", "starting_structure": "a calculated one from the Alexandria database"}, "ground_state": {"method": "r²SCAN", "program": "dft", "energy_above_hull_meV_per_atom": 0, "magnetic_order": "none"}, "notes_on_the_results": {"notes": ["By Löwdin's projections, S1's p orbital along the axis of Vzz holds 1.67 electrons, and the two across it 1.57 each on average; S2's p orbital along the axis of Vzz holds 1.62 electrons, and the two across it 1.58 each on average; S3's p orbital along the axis of Vzz holds 1.63 electrons, and the two across it 1.59 each on average. These counts move charge from anions to cations, so they compare only between sites with like neighbours, and to about 0.03 electron. In our tests an imbalance of under 0.2 electron followed the gradient poorly.", "At Y1, Y2, Y3 and P, a coarser mesh of k-points may change the gradient by up to a quarter, or by 0.04 × 10²¹ V/m² where it is small."]}, "run_times": {"this_property": ["r²SCAN single point with electric field gradients, 2 runs (11 atoms): 10 s (405 k-points) and 16 s (800 k-points) on 16 vCPUs (AMD EPYC).", "r²SCAN single point (11 atoms, 405 k-points): 11 s on 16 vCPUs (AMD EPYC).", "Together these used 9.9 vCPU-minutes."]}}